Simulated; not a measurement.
{"material": "TiIr₃ on AlGaN₂(10-10)", "family": "contacts to nitride semiconductors", "design": {"semiconductor": "AlGaN2", "face": "(10-10)", "contact": "TiIr3"}, "name": "TiIr₃ on AlGaN₂(10-10)", "semiconductor": "AlGaN2", "semiconductor_face": "(10-10)", "contact": "TiIr3", "contact_structure": "relaxed from COD 1523588", "contact_space_group": "Pm-3m", "spin": "none, so any magnetic order is left out", "terminating_element": null, "segregated_element": null, "method": "Periodic cells of alternating semiconductor and contact, each with two interfaces and its own orientation of the contact, which takes the strain. The learned potential PET-MAD chose each cell's endings and arrangement. Our DFT code then relaxed all but the semiconductor's middle in r²SCAN (PAW, 480 eV). A barrier joins r²SCAN's Fermi level to the bulk's HSE06 band edges through the electrostatic potential in that middle, with spin–orbit coupling in the valence edge. It is the named face's, and the interface energy is the mean of that face's and the opposite one's. The interface energy is against the bulk semiconductor and the strained contact, whose strain energy is the learned potential's, at the chemical potentials given, which are in the middle of any range that is left free, and against the pure element for any added atoms. That with no reservoir has each cell at the potentials that favour it least, of those that the two crystals allow with the difference between the two mixed elements held as given. A relaxation has settled once its forces are under 0.12 eV/Å and the next step promises under 0.03 eV, or once they are under 0.35 eV/Å and two steps have gained under 0.03 eV.", "check_against_measurements": {"summary": "This method failed its comparison with measurements on such contacts. Against published electron barriers of 13 contacts on GaN and AlN, it was 1.16 eV off (root mean square), though studies of n-type and p-type layers differ by more than that among themselves. Within one study, the difference between two contacts was 1.00 eV off, which is worse than the 0.42 eV of predicting none. AlGaN₂, BN, most compounds and interface energies are unchecked. That comparison came before the search was made to favour stoichiometric faces, and a rerun of most of its cases was still worse than predicting none. The calculated gaps of GaN and AlN are 3.15 and 5.61 eV, against a measured 3.43 (Liu et al., MRS Proceedings) and 6.02 (Physical Review B 82, 075208, 2010). So these values are this method's, and aren't known to be a real contact's.", "properties": {}}, "notes": ["with one cell, the barrier is that of the arrangement found, and another search could give a different one", "this face is nonpolar, but the ordered crystal's two sides differ, so the barrier is one side's, and is rough, as the potential's slope in the semiconductor's middle is followed in a straight line to the face", "every interface is clean and at 0 K; the search lets the outer 3 to 4 Å of each crystal mix, which for a reactive metal can take up most or all of the contact, as that may be only 11 Å thick", "the search is short and can miss the lowest arrangement, and the barriers have no image lowering or band bending", "the k-mesh is shifted to leave out the zone's centre, so states at a band's very edge aren't sampled; a negative barrier means that the Fermi level lies in the band, and its size is rough", "VASP supplied the band edges' small steps from the k-mesh to the true extrema, and the spin–orbit shift", "the two mixed elements' chemical potentials differ as the energies of formation of AlN and GaN do, or as nearly as the contact allows", "in choosing the cells, any more or less N than a stoichiometric face has was priced at whichever end of the semiconductor's range of chemical potentials favours it least", "AlGaN₂ is an ordered crystal, which stands for the alloy with equal parts"], "electron_barrier_eV": 2.22, "hole_barrier_eV": 1.96, "hse06_band_gap_eV": 4.18, "interface_energy_J_per_m2": 1.91, "interface_energy_with_no_reservoir_J_per_m2": 2.43, "values_are": "means over the cells", "cells_without_a_result": 0, "barrier_standard_error_eV": 0.27, "barrier_standard_error_is": "from the 0.27 eV by which such a contact's cells usually scatter", "chemical_potentials_against_the_elements_eV": {"Al": -2.6, "Ga": -0.65, "N": -0.65, "Ti": -1.57, "Ir": -0.52}, "cells": [{"contact_face": "(111)", "contact_strains_percent": [0.0, -6.4], "area_angstrom2": 48.1, "formula": "Al27Ga30Ir33N57Ti13", "electron_barrier_eV": 2.22, "hole_barrier_eV": 1.96, "interface_energy_J_per_m2": 1.91, "rough_electron_barrier_at_the_opposite_face_eV": 1.51, "k_mesh": [6, 4, 1], "largest_force_eV_per_angstrom": 0.107, "relaxation_settled": true, "thickest_mixed_layer_angstrom": 0.9, "contact_atoms": 46, "contact_atoms_over_3.6_angstrom_from_the_semiconductors": 28, "structure_from_the_learned_potential": {"lattice_angstrom": [[0.0, 5.098, 0.0], [-9.436, 0.0, 0.0], [3.952, 1.427, 39.939]], "species": ["Ir", "Ti", "Ir", "Ti", "Ir", "Ir", "Ir", "Ir", "Ir", "Ir", "Ir", "Ti", "Ga", "Ti", "Ti", "N", "Ga", "N", "N", "Ga", "N", "Al", "Al", "N", "Al", "N", "Ga", "N", "N", "Ga", "N", "Ga", "N", "N", "Al", "Al", "Al", "N", "N", "N", "N", "Ga", "Ga", "Ga", "Al", "N", "Al", "N", "Al", "N", "Ga", "N", "Ga", "N", "Ga", "N", "Al", "N", "Al", "N", "Al", "N", "Ga", "N", "Ga", "N", "Ga", "N", "Al", "N", "Al", "N", "Al", "N", "Ga", "N", "Ga", "N", "Ga", "N", "Al", "N", "Al", "N", "Al", "N", "Ga", "N", "Ga", "N", "Ga", "N", "Al", "N", "Al", "N", "Al", "N", "Ga", "N", "Ga", "N", "Ga", "N", "Al", "N", "Al", "Al", "N", "N", "N", "Ga", "N", "Ga", "N", "Ga", "N", "Al", "N", "Al", "Al", "N", "N", "N", "Ga", "N", "Ga", "Ga", "Ti", "Ir", "Ir", "Ir", "Ti", "Ir", "Ir", "Ir", "Ir", "Ir", "Ir", "Ir", "Ir", "Ti", "Ti", "Ir", "Ti", "Ti", "Ir", "Ir", "Ir", "Ir", "Ir", "Ir", "Ti", "Ti", "Ir", "Ir", "Ir", "Ir", "Ir", "Ir"], "cartesian_positions_angstrom": [[-5.094, 3.611, -17.399], [-7.376, 2.279, -17.283], [-0.332, 3.611, -17.232], [-2.687, 4.855, -17.254], [-2.675, 2.295, -17.238], [-7.421, 4.859, -17.107], [-5.025, 1.047, -16.936], [-0.34, 1.053, -16.546], [-8.266, 3.156, -15.056], [-4.291, 2.888, -15.097], [-1.598, 3.053, -14.966], [-7.989, 0.45, -14.425], [-4.666, 0.244, -14.424], [-1.562, 0.304, -14.191], [-6.222, 2.646, -13.483], [-6.348, 0.703, -13.264], [-0.058, 2.561, -13.071], [-0.012, 0.527, -13.064], [-3.124, 0.571, -13.063], [-3.072, 2.552, -13.038], [-6.276, 3.23, -11.549], [-6.295, 5.142, -11.434], [-3.152, 5.087, -11.293], [-0.014, 3.19, -11.285], [-0.004, 5.076, -11.273], [-3.133, 3.206, -11.268], [-7.824, 2.541, -10.48], [-4.754, 0.581, -10.462], [-7.837, 0.578, -10.46], [-4.749, 2.542, -10.466], [-1.576, 0.564, -10.395], [-1.573, 2.514, -10.361], [-7.846, 3.205, -8.668], [-4.735, 3.207, -8.658], [-4.734, 5.104, -8.627], [-7.848, 5.103, -8.625], [-1.574, 5.095, -8.58], [-1.572, 3.206, -8.585], [-9.422, 0.578, -7.72], [-3.162, 0.579, -7.72], [-6.292, 0.582, -7.718], [-6.291, 2.544, -7.716], [-9.417, 2.542, -7.713], [-3.163, 2.543, -7.71], [-6.29, 0.01, -5.894], [-6.292, 3.212, -5.912], [-3.149, 0.009, -5.892], [-3.151, 3.213, -5.907], [-9.431, 0.008, -5.892], [-9.431, 3.212, -5.909], [-7.864, 2.55, -4.994], [-7.864, 0.584, -4.994], [-4.718, 2.55, -4.994], [-4.718, 0.584, -4.994], [-1.573, 2.55, -4.994], [-1.573, 0.584, -4.994], [-4.718, 0.012, -3.178], [-4.718, 3.217, -3.178], [-1.573, 0.012, -3.178], [-1.573, 3.217, -3.178], [-7.864, 0.012, -3.178], [-7.864, 3.217, -3.178], [-6.291, 2.55, -2.27], [-6.291, 0.584, -2.27], [-3.145, 2.55, -2.27], [-3.145, 0.584, -2.27], [-9.436, 2.55, -2.27], [-9.436, 0.584, -2.27], [-3.145, 0.012, -0.454], [-3.145, 3.217, -0.454], [-9.436, 0.012, -0.454], [-9.436, 3.217, -0.454], [-6.291, 0.012, -0.454], [-6.291, 3.217, -0.454], [-4.718, 2.55, 0.454], [-4.718, 0.584, 0.454], [-1.573, 2.55, 0.454], [-1.573, 0.584, 0.454], [-7.864, 2.55, 0.454], [-7.864, 0.584, 0.454], [-1.573, 0.012, 2.27], [-1.573, 3.217, 2.27], [-7.864, 0.012, 2.27], [-7.864, 3.217, 2.27], [-4.718, 0.012, 2.27], [-4.718, 3.217, 2.27], [-3.145, 2.55, 3.178], [-3.145, 0.584, 3.178], [-9.436, 2.55, 3.178], [-9.436, 0.584, 3.178], [-6.291, 2.55, 3.178], [-6.291, 0.584, 3.178], [-9.436, 0.012, 4.994], [-9.436, 3.217, 4.994], [-6.291, 0.012, 4.994], [-6.291, 3.217, 4.994], [-3.145, 0.012, 4.994], [-3.145, 3.217, 4.994], [-1.566, 2.552, 5.903], [-1.568, 0.586, 5.908], [-7.868, 2.552, 5.907], [-7.868, 0.586, 5.911], [-4.72, 2.55, 5.886], [-4.72, 0.592, 5.885], [-4.722, 5.118, 7.691], [-4.723, 3.226, 7.695], [-1.562, 5.111, 7.725], [-7.871, 5.11, 7.729], [-1.546, 3.215, 7.728], [-7.879, 3.214, 7.735], [-3.151, 0.603, 8.586], [-3.146, 2.556, 8.574], [-6.289, 0.6, 8.603], [-6.288, 2.556, 8.603], [0.0, 0.572, 8.682], [-9.43, 2.54, 8.674], [-3.13, 3.26, 10.358], [-3.17, 5.137, 10.393], [-6.294, 3.252, 10.402], [-6.276, 5.133, 10.416], [0.003, 5.073, 10.506], [-9.42, 3.179, 10.551], [-4.721, 0.738, 11.267], [-1.623, 0.556, 11.295], [-4.695, 2.733, 11.308], [-7.824, 0.547, 11.328], [-1.622, 2.54, 11.369], [-7.794, 2.537, 11.44], [-4.668, 0.897, 13.225], [-2.199, 5.013, 13.226], [-7.258, 4.871, 13.258], [-4.666, 3.562, 13.749], [-0.01, 3.676, 13.829], [-2.352, 2.486, 13.789], [-6.985, 2.285, 13.894], [-9.39, 1.178, 13.868], [-5.726, 5.159, 15.637], [-3.322, 1.226, 15.946], [-7.997, 3.796, 15.961], [-0.969, 5.024, 15.951], [-0.936, 2.475, 15.997], [-3.286, 3.795, 16.029], [-8.039, 1.24, 16.066], [-5.6, 2.61, 16.116], [-1.816, 1.197, 18.172], [-6.52, 3.774, 18.228], [-1.782, 3.754, 18.235], [-6.487, 1.218, 18.242], [-4.194, 5.009, 18.146], [-8.847, 2.512, 18.229], [-4.111, 2.453, 18.307], [-8.878, 5.057, 18.225], [-0.276, 3.79, 20.473], [-4.986, 1.292, 20.595], [-0.275, 1.252, 20.449], [-4.998, 3.813, 20.454], [-2.607, 2.502, 20.566], [-7.349, 5.05, 20.51], [-2.67, 5.07, 20.377], [-7.347, 2.508, 20.44]]}, "structure_relaxed_in_r2scan": {"lattice_angstrom": [[0.0, 5.098, 0.0], [-9.436, 0.0, 0.0], [3.961, 1.395, 39.952]], "species": ["Ir", "Ti", "Ir", "Ti", "Ir", "Ir", "Ir", "Ir", "Ir", "Ir", "Ir", "Ti", "Ga", "Ti", "Ti", "N", "Ga", "N", "N", "Ga", "N", "Al", "Al", "N", "Al", "N", "Ga", "N", "N", "Ga", "N", "Ga", "N", "N", "Al", "Al", "Al", "N", "N", "N", "N", "Ga", "Ga", "Ga", "Al", "N", "Al", "N", "Al", "N", "Ga", "N", "Ga", "N", "Ga", "N", "Al", "N", "Al", "N", "Al", "N", "Ga", "N", "Ga", "N", "Ga", "N", "Al", "N", "Al", "N", "Al", "N", "Ga", "N", "Ga", "N", "Ga", "N", "Al", "N", "Al", "N", "Al", "N", "Ga", "N", "Ga", "N", "Ga", "N", "Al", "N", "Al", "N", "Al", "N", "Ga", "N", "Ga", "N", "Ga", "N", "Al", "N", "Al", "Al", "N", "N", "N", "Ga", "N", "Ga", "N", "Ga", "N", "Al", "N", "Al", "Al", "N", "N", "N", "Ga", "N", "Ga", "Ga", "Ti", "Ir", "Ir", "Ir", "Ti", "Ir", "Ir", "Ir", "Ir", "Ir", "Ir", "Ir", "Ir", "Ti", "Ti", "Ir", "Ti", "Ti", "Ir", "Ir", "Ir", "Ir", "Ir", "Ir", "Ti", "Ti", "Ir", "Ir", "Ir", "Ir", "Ir", "Ir"], "cartesian_positions_angstrom": [[-5.093, 3.631, -17.36], [-7.38, 2.278, -17.285], [-0.325, 3.63, -17.23], [-2.677, 4.884, -17.27], [-2.661, 2.293, -17.246], [-7.421, 4.858, -17.145], [-5.034, 1.064, -16.892], [-0.331, 1.058, -16.491], [-8.272, 3.209, -15.051], [-4.296, 2.884, -15.101], [-1.622, 3.08, -14.978], [-7.986, 0.435, -14.4], [-4.677, 0.239, -14.378], [-1.555, 0.322, -14.197], [-6.237, 2.661, -13.493], [-6.349, 0.719, -13.243], [-0.076, 2.57, -13.085], [-0.019, 0.555, -13.052], [-3.121, 0.576, -13.054], [-3.07, 2.554, -13.042], [-6.275, 3.23, -11.53], [-6.297, 5.137, -11.434], [-3.149, 5.088, -11.294], [-0.012, 3.197, -11.288], [-0.004, 5.08, -11.278], [-3.131, 3.206, -11.264], [-7.819, 2.544, -10.492], [-4.752, 0.584, -10.454], [-7.839, 0.583, -10.453], [-4.754, 2.544, -10.474], [-1.574, 0.57, -10.388], [-1.569, 2.519, -10.367], [-7.846, 3.206, -8.664], [-4.734, 3.207, -8.652], [-4.735, 5.104, -8.632], [-7.848, 5.104, -8.63], [-1.574, 5.096, -8.584], [-1.57, 3.206, -8.581], [-9.421, 0.578, -7.716], [-3.161, 0.579, -7.716], [-6.292, 0.584, -7.714], [-6.292, 2.545, -7.719], [-9.415, 2.541, -7.717], [-3.163, 2.542, -7.715], [-6.291, 0.009, -5.896], [-6.291, 3.212, -5.909], [-3.15, 0.008, -5.895], [-3.15, 3.211, -5.906], [-9.432, 0.008, -5.895], [-9.43, 3.21, -5.907], [-7.864, 2.55, -4.994], [-7.864, 0.584, -4.994], [-4.718, 2.55, -4.994], [-4.718, 0.584, -4.994], [-1.573, 2.55, -4.994], [-1.573, 0.584, -4.994], [-4.718, 0.012, -3.178], [-4.718, 3.217, -3.178], [-1.573, 0.012, -3.178], [-1.573, 3.217, -3.178], [-7.864, 0.012, -3.178], [-7.864, 3.217, -3.178], [-6.291, 2.55, -2.27], [-6.291, 0.584, -2.27], [-3.145, 2.55, -2.27], [-3.145, 0.584, -2.27], [-9.436, 2.55, -2.27], [-9.436, 0.584, -2.27], [-3.145, 0.012, -0.454], [-3.145, 3.217, -0.454], [-9.436, 0.012, -0.454], [-9.436, 3.217, -0.454], [-6.291, 0.012, -0.454], [-6.291, 3.217, -0.454], [-4.718, 2.55, 0.454], [-4.718, 0.584, 0.454], [-1.573, 2.55, 0.454], [-1.573, 0.584, 0.454], [-7.864, 2.55, 0.454], [-7.864, 0.584, 0.454], [-1.573, 0.012, 2.27], [-1.573, 3.217, 2.27], [-7.864, 0.012, 2.27], [-7.864, 3.217, 2.27], [-4.718, 0.012, 2.27], [-4.718, 3.217, 2.27], [-3.145, 2.55, 3.178], [-3.145, 0.584, 3.178], [-9.436, 2.55, 3.178], [-9.436, 0.584, 3.178], [-6.291, 2.55, 3.178], [-6.291, 0.584, 3.178], [-9.436, 0.012, 4.994], [-9.436, 3.217, 4.994], [-6.291, 0.012, 4.994], [-6.291, 3.217, 4.994], [-3.145, 0.012, 4.994], [-3.145, 3.217, 4.994], [-1.566, 2.553, 5.905], [-1.569, 0.589, 5.902], [-7.868, 2.554, 5.91], [-7.867, 0.589, 5.906], [-4.72, 2.552, 5.889], [-4.719, 0.594, 5.883], [-4.721, 5.122, 7.692], [-4.722, 3.231, 7.692], [-1.561, 5.115, 7.721], [-7.869, 5.115, 7.728], [-1.547, 3.22, 7.722], [-7.878, 3.22, 7.731], [-3.148, 0.611, 8.58], [-3.146, 2.565, 8.582], [-6.286, 0.607, 8.597], [-6.287, 2.562, 8.608], [0.0, 0.586, 8.665], [-9.431, 2.55, 8.676], [-3.131, 3.27, 10.361], [-3.165, 5.148, 10.388], [-6.291, 3.265, 10.4], [-6.273, 5.149, 10.416], [0.009, 5.097, 10.496], [-9.426, 3.203, 10.533], [-4.712, 0.736, 11.264], [-1.615, 0.582, 11.298], [-4.698, 2.732, 11.324], [-7.825, 0.585, 11.307], [-1.622, 2.581, 11.397], [-7.802, 2.584, 11.459], [-4.629, 0.857, 13.236], [-2.172, 5.004, 13.211], [-7.305, 4.781, 13.225], [-4.721, 3.524, 13.739], [-0.038, 3.701, 13.863], [-2.384, 2.474, 13.795], [-6.965, 2.173, 13.88], [-9.397, 1.201, 13.862], [-5.763, 5.162, 15.612], [-3.334, 1.192, 15.965], [-8.009, 3.781, 15.963], [-0.974, 5.014, 15.958], [-0.955, 2.461, 16.015], [-3.309, 3.774, 16.033], [-8.051, 1.216, 16.066], [-5.615, 2.594, 16.104], [-1.817, 1.201, 18.209], [-6.505, 3.765, 18.219], [-1.792, 3.758, 18.245], [-6.489, 1.21, 18.238], [-4.168, 5.032, 18.237], [-8.868, 2.498, 18.236], [-4.135, 2.48, 18.25], [-8.872, 5.036, 18.239], [-0.293, 3.767, 20.516], [-4.97, 1.248, 20.587], [-0.274, 1.221, 20.463], [-5.0, 3.767, 20.468], [-2.625, 2.46, 20.52], [-7.334, 5.034, 20.531], [-2.65, 5.023, 20.44], [-7.356, 2.492, 20.45]]}}], "notes_on_the_results": {"notes": ["the search could add or remove atoms at the chemical potentials given, as if from a reservoir, and the interface energy includes what that gained; had the two crystals been their only source, with pure elements left over or the alloy's proportions shifted, the same cells would give 2.43 J/m², or less if those elements reacted in turn"]}, "run_times": ["structure search with the learned potential PET-MAD (160 atoms): 1,028 s on 16 vCPUs (AMD EPYC).", "r²SCAN relaxation in our DFT code (160 atoms): 315 s on 16 vCPUs (AMD EPYC).", "r²SCAN single point in our DFT code (160 atoms): 2,472 s on 16 vCPUs (Intel Xeon)."]}